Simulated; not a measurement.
{"formula": "Cu2WO5", "space_group": "C2/m", "property": "magnetic ground state among collinear orders", "method": {"name": "r²SCAN", "program": "dft", "known_error": "On insulators without a U in our tests, it told rightly whether a magnet has a net moment or is an antiferromagnet in 124 of 135, missed measured ordered moments by 0.4 μB on average, and gave an order to 9 of 22 that really have none."}, "notes": ["The moments are spins alone, and a site's is that within a sphere whose radius is about 0.4 of its atom's shortest bond.", "A label such as Cu1 counts that element's sites, in the structure's order.", "The values with spin–orbit coupling rest on a further run, with no atom moved and the spins started along c. All the others leave it out."], "caution": "Some of these results are doubtful; see the notes after them.", "values": {"magnetic_order": "antiferromagnetic", "kind_of_order_is_decided_in_this_method": true, "net_moment_μB_per_formula_unit": 0.0, "site_moments_μB": {"Cu1": [0.63, -0.63], "Cu2": [0.64, -0.64], "O1": [0.22, -0.22], "O2": [0.03, -0.03], "O4": [0.05, -0.05, 0.02, -0.02]}, "with_spin_orbit": {"sizes_of_spin_moments_μB": {"Cu": 0.63, "O": {"from": 0.0, "to": 0.22}}}, "without_it_on_the_same_k_points": {"sizes_of_spin_moments_μB": {"Cu": 0.63, "O": {"from": 0.0, "to": 0.22}}}, "list_of_orders": [{"order": "the ground state's order (spins opposed in none of the Cu2–Cu2 pairs at 2.82 Å, half of the Cu1–Cu2 pairs at 2.97 Å, none of the Cu1–Cu1 pairs at 4.77 Å, all of the Cu2–Cu2 pairs at 5.42 Å and none at 5.47 Å)", "energy_meV_per_magnetic_atom": -8.8}, {"order": "spins opposed in none of the Cu2–Cu2 pairs at 2.82 Å, half of the Cu1–Cu2 pairs at 2.97 Å, none of the Cu1–Cu1 pairs at 4.77 Å, none of the Cu2–Cu2 pairs at 5.42 Å and all at 5.47 Å", "energy_meV_per_magnetic_atom": -8.7}, {"order": "spins opposed in none of the Cu2–Cu2 pairs at 2.82 Å, half of the Cu1–Cu2 pairs at 2.97 Å, all of the Cu1–Cu1 pairs at 4.77 Å, none of the Cu2–Cu2 pairs at 5.42 Å and none at 5.47 Å", "energy_meV_per_magnetic_atom": -8.3}, {"order": "spins opposed in all of the Cu2–Cu2 pairs at 2.82 Å, none of the Cu1–Cu2 pairs at 2.97 Å, all of the Cu1–Cu1 pairs at 4.77 Å, all of the Cu2–Cu2 pairs at 5.42 Å and none at 5.47 Å", "energy_meV_per_magnetic_atom": -6.7}, {"order": "parallel spins", "energy_meV_per_magnetic_atom": 0}]}, "structure": {"cell": {"a": 9.528, "b": 6.509, "c": 8.098, "beta": 121.19}, "sites": [["Cu", "4e", 0.25, 0.25, 0], ["Cu", "4i", 0.0577, 0, 0.198], ["W", "4i", 0.4089, 0, 0.6898], ["O", "4i", 0.1545, 0, 0.034], ["O", "4i", 0.2571, 0, 0.4403], ["O", "4i", 0.3198, 0, 0.8324], ["O", "8j", 0.0364, 0.275, 0.7511]], "relaxed_in": "r²SCAN", "starting_structure": "a calculated one from the Open Quantum Materials Database"}, "ground_state": {"method": "r²SCAN", "program": "dft", "energy_above_hull_meV_per_atom": 69}, "notes_on_the_results": {"notes": ["By their coarse meshes of k-points, the list's energies can be several meV off.", "Spins are parallel out to 2.80 Å, and opposed in half of the Cu1–Cu2 pairs at 2.99 Å and in all of the Cu1–Cu1 pairs at 3.25 Å. The spins form (010) layers 1.6 Å apart, two up and two down.", "This is the lowest state found from 15 collinear starts. The list's distances and energies, per Cu, are from rougher runs with fewer k-points, on the structure relaxed from parallel spins. With the two compared states relaxed and with the full k-points, this state lies 12.5 meV per Cu below parallel spins. The list leaves out further states, from −5.7 up.", "In its magnetic order, a distortion shifts atoms by up to 0.02 Å, which is averaged out in the structure that is given. Before that averaging, Cu1 has 6 O (4 at 1.95 to 2.00 and 2 at 2.40 to 2.44 Å).", "Without a U, the gap in r²SCAN of a compound with moments on an open d shell can be several times too narrow."]}}